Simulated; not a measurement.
{"formula": "K2NaBiO4", "space_group": "I-4", "property": "refractive index and optical absorption", "method": {"name": "r²SCAN by independent particles, moved to HSE06's gap, without excitons, local fields, phonons or spin–orbit coupling", "program": "dft", "known_error": "In our tests on 54 crystals with direct gaps over 1.2 eV, it missed the refractive index measured below the gap by 3% on average, while Abbe numbers were about a quarter too high, and absorption near the edge was often only half the measured."}, "notes": ["If p, d or f levels of Bi form a band edge, spin–orbit coupling mixes them, which can brighten a weak or forbidden transition, though not one that parity forbids, and can shrink the spread between polarisations.", "The onsets share the error of HSE06's gap. In our tests on 150 semiconductors to which it gave 1 to 4 eV, HSE06 missed the measured gap by 0.3 eV on average, and was up to about 1 eV too narrow in ionic ones.", "The remaining notes are on the crystal's structure and ground state.", "The gap in r²SCAN is typically 20 to 30% too narrow, by our tests."], "structure": {"cell": {"a": 6.249, "c": 7.744}, "sites": [["K", "2a", 0, 0, 0], ["K", "2c", 0, 0.5, 0.25], ["Na", "2b", 0, 0, 0.5], ["Bi", "2d", 0, 0.5, 0.75], ["O", "8g", 0.1702, 0.287, 0.6134]], "relaxed_in": "r²SCAN", "starting_structure": "a calculated one from the Alexandria database"}, "values": {"refractive_index_at_long_wavelengths": 1.77, "electronic_permittivity": 3.15, "refractive_index_at_589_nm": 1.85, "refractive_index_at_589_nm_by_polarisation": {"across c": 1.86, "along c": 1.83}, "birefringence_at_long_wavelengths": 0.035, "birefringence_at_589_nm": 0.03, "abbe_number": 12, "onset_of_direct_absorption_at_1_per_μm_eV": 3.23, "onset_above_band_gap_eV": 0.02, "onset_of_direct_absorption_at_10_per_μm_eV": 3.56, "direct_absorption_at_589_nm_per_μm": 0, "efficiency_of_an_ideal_solar_cell_0.5_μm_thick_by_direct_absorption_percent": 2.6}, "ground_state": {"method": "r²SCAN", "program": "dft", "energy_above_hull_meV_per_atom": 71, "magnetic_order": "none"}, "notes_on_the_results": {"notes": ["Every transition is moved up by 1.03 eV, which makes the least direct gap 3.21 eV, as in HSE06. That is also its band gap.", "The transition across r²SCAN's least direct gap, at Γ, is weak: its Kane energy 2|p|²/m is 0.94 eV, as a mean over polarisations (0.00 across c and 2.8 along c). The first transition at that point whose mean Kane energy is 1 eV or more lies 0.11 eV higher.", "Some polarisation reaches 1 per μm at 3.21 eV, and at 3.32 eV all of them do, a spread of 0.11 eV. By axis, it is first reached at 3.32 eV across c and 3.21 eV along c.", "Up to 10 eV, the mean ε₂, smoothed by 0.1 eV, has 5 peaks, of which the lowest in energy and the most prominent are 4.1 at 4.3 eV, 3.6 at 6.5 eV, 2.8 at 7.7 eV and 2.9 at 8.5 eV.", "The remaining notes are on the crystal's structure and ground state.", "The crystal lies 71 meV per atom above another structure of this formula, one from our own calculations in space group P2/c."]}, "run_times": {"this_property": ["HSE06 single point with band energies (8 atoms, 4×4×4 k-mesh, bands at 1 k-point): 7 s on 16 vCPUs (AMD EPYC).", "r²SCAN single point with independent-particle optics (8 atoms, 5×5×5 k-mesh, 64 bands, k·p interpolation between the k-points): 28 s on 4 vCPUs (Intel Xeon).", "r²SCAN single point with independent-particle optics (8 atoms, 5×5×5 k-mesh, 1 k-point for the optics, 14 empty bands): 13 s on 4 vCPUs (Intel Xeon).", "Together these used 4.6 vCPU-minutes."]}}